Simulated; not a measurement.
{"formula": "BaFe2OS2", "space_group": "Pmmn", "property": "electric field gradients and quadrupole couplings", "method": {"name": "r²SCAN", "program": "dft", "known_error": "In our tests on 74 crystals, none a known magnet or with a U, 83 quadrupole couplings lay typically 10% from the measured ones, but small ones can be far off, and in four salts with nearly degenerate d orbitals Fe's Mössbauer splittings were mostly 1.6 to 3 times too large."}, "notes": ["The gradients are for atoms at rest. Vzz is the tensor's principal value of largest size. A coupling is the size of eQVzz/h, for the isotope's tabulated quadrupole moment Q (Stone, IAEA, INDC(NDS)-0833, 2021).", "The gradients are those of the magnetic state, whose order, uneven filling of the orbitals or slight distortion can give a site a gradient or an asymmetry that the structure's symmetry forbids. Where it makes a site's atoms differ, the largest is given. An NQR line leaves out the hyperfine field of that order, which would split it.", "The remaining notes are on the crystal's structure and ground state.", "r²SCAN can choose the wrong magnetic order, or give one to a crystal that really has none.", "r²SCAN puts the magnetic metals Cr, Fe and Co too low in energy beside many of their compounds, so this crystal's energy above the hull may be too high."], "caution": "The crystal's structure or ground state is in some doubt; see the notes after the results.", "values": {"sites": {"Ba": {"Vzz_1e21_V_per_m2": 4.86, "asymmetry": 0.59, "isotope": "137Ba", "quadrupole_coupling_size_MHz": 27.7, "highest_NQR_line_MHz": 14.6}, "Fe": {"Vzz_1e21_V_per_m2": 6.4, "asymmetry": 0.53}, "O": {"Vzz_1e21_V_per_m2": 3.26, "asymmetry": 0.69, "Vzz_axis": "along b", "isotope": "17O", "quadrupole_coupling_size_MHz": 2.02, "highest_NQR_line_MHz": 0.562}, "S": {"Vzz_1e21_V_per_m2": -3.63, "asymmetry": 0.65, "isotope": "33S", "quadrupole_coupling_size_MHz": 6.09, "highest_NQR_line_MHz": 3.25}}}, "structure": {"origin_choice": 2, "cell": {"a": 3.956, "b": 9.447, "c": 6.528}, "sites": [["Ba", "2a", 0.25, 0.25, 0.011], ["Fe", "4e", 0.25, 0.5729, 0.3872], ["O", "2b", 0.25, 0.75, 0.2607], ["S", "4e", 0.25, 0.5405, 0.7374]], "relaxed_in": "r²SCAN", "starting_structure": "a calculated one from the Materials Project"}, "ground_state": {"method": "r²SCAN", "program": "dft", "energy_above_hull_meV_per_atom": 16, "magnetic_order": "antiferromagnetic"}, "notes_on_the_results": {"notes": ["By Löwdin's projections, O's p orbital along the axis of Vzz holds 1.65 electrons, and the two across it 1.72 each on average. These counts move charge from anions to cations, so they compare only between sites with like neighbours, and to about 0.03 electron. In our tests an imbalance of under 0.2 electron followed the gradient poorly.", "The remaining notes are on the crystal's structure and ground state.", "In its magnetic order, a distortion strains the crystal by up to 0.8% and shifts atoms by up to 0.04 Å, which is averaged out in the structure that is given.", "Without a U, the gap in r²SCAN of a compound with moments on an open d shell can be several times too narrow."]}, "run_times": {"this_property": ["r²SCAN single point with electric field gradients (24 atoms, 96 k-points, spin-polarised): 34 s on 16 vCPUs (AMD EPYC).", "r²SCAN single point (24 atoms, 96 k-points, spin-polarised): 57 s on 16 vCPUs (AMD EPYC).", "Together these used 24 vCPU-minutes."]}}